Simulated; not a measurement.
{"material": "amorphous Y₃₉Hf₃₈La₂₃ oxynitride with 45% N", "nominal_atomic_percent": {"Hf": 15.97, "La": 9.67, "N": 26.09, "O": 31.89, "Y": 16.39}, "how_its_cells_were_made": "The learned potential PET-MAD-S 1.6 cooled 6 melts of about 100 atoms (starting temperature 4400 to 4500 K) at 98 to 290 K/ps, with its pressure corrected to DFT's, to 45% of their starting temperature, and then to 300 K in a few ps. VASP, in r²SCAN+rVV10 without spin, then relaxed each glass's atoms and volume at 0 K. Springs kept the hot anions from pairing. So fast a quench leaves more disorder than a real glass has, and the composition may really crystallise or unmix.", "cell": "Number 4 of 6. One cell's values scatter about the glass's.", "atoms_in_the_cell": {"Hf": 16, "La": 10, "N": 27, "O": 32, "Y": 17}, "structure": {"method": "A learned potential's quench, last relaxed in r²SCAN+rVV10 by our DFT code.", "cubic_cell_side_angstrom": 11.737, "positions_angstrom": {"Hf": [[2.08, 3.76, 4.37], [6.07, 5.65, 9.07], [2.85, 11.02, 9.05], [10.18, 3.17, 3.75], [2.38, 11.03, 3.11], [11.51, 8.09, 8.38], [10.28, 2.36, 0.23], [8.95, 8.57, 5.18], [8.82, 6.56, 7.82], [5.15, 10.97, 5.95], [2.3, 9.94, 6.21], [2.55, 1.36, 6.31], [6.0, 11.12, 8.98], [8.54, 0.97, 9.76], [5.95, 8.09, 6.95], [10.72, 11.55, 1.93]], "La": [[2.62, 4.35, 9.44], [7.63, 11.4, 0.87], [8.89, 3.01, 7.36], [7.12, 8.32, 10.86], [6.41, 8.09, 2.64], [0.19, 1.75, 8.97], [5.31, 2.55, 7.14], [4.69, 1.95, 3.12], [10.59, 5.01, 10.34], [11.11, 0.26, 5.78]], "N": [[7.75, 1.76, 11.52], [3.68, 2.72, 5.19], [3.34, 0.43, 1.77], [9.51, 2.04, 5.25], [7.11, 7.52, 5.34], [4.27, 11.71, 7.58], [9.98, 8.05, 6.81], [0.38, 3.2, 0.05], [2.52, 6.08, 11.53], [0.38, 11.23, 3.42], [6.81, 1.38, 8.75], [9.97, 1.79, 2.27], [7.15, 7.43, 8.46], [3.25, 11.36, 4.93], [10.04, 7.47, 3.86], [6.54, 10.04, 7.19], [1.34, 8.54, 5.12], [4.48, 6.57, 8.01], [9.83, 0.75, 7.99], [7.84, 10.71, 9.93], [9.19, 10.57, 5.44], [5.49, 6.45, 10.78], [2.61, 3.53, 2.44], [8.65, 4.4, 3.26], [6.05, 9.62, 0.99], [10.53, 0.3, 11.61], [1.46, 11.51, 7.34]], "O": [[0.04, 4.51, 3.83], [1.12, 7.05, 2.55], [4.54, 0.22, 10.41], [10.98, 9.97, 8.75], [4.21, 8.83, 5.86], [6.15, 0.77, 5.25], [9.89, 2.68, 9.9], [2.38, 5.71, 4.98], [0.41, 4.04, 8.89], [5.59, 3.41, 1.15], [6.91, 3.94, 6.36], [1.62, 0.36, 10.28], [7.88, 7.25, 1.19], [5.18, 3.83, 9.14], [2.84, 9.29, 2.23], [2.7, 2.42, 8.01], [9.52, 5.26, 6.26], [11.24, 6.28, 0.57], [11.61, 9.63, 1.11], [9.33, 4.24, 0.53], [9.08, 10.69, 2.58], [2.51, 9.64, 10.83], [6.91, 1.2, 2.56], [8.19, 4.93, 8.87], [0.97, 2.21, 5.38], [0.51, 8.12, 10.19], [0.77, 6.6, 7.38], [4.69, 6.61, 2.51], [10.01, 7.07, 9.3], [5.04, 9.43, 9.81], [3.51, 3.14, 11.15], [2.52, 9.04, 8.09]], "Y": [[2.75, 7.0, 6.7], [11.69, 8.87, 3.27], [4.1, 10.46, 0.38], [11.4, 6.31, 5.37], [1.05, 4.88, 1.44], [9.53, 6.11, 1.91], [8.15, 0.51, 4.28], [1.23, 7.83, 0.42], [4.41, 5.25, 0.73], [0.09, 10.4, 10.74], [2.93, 7.43, 3.53], [2.18, 1.91, 0.47], [7.65, 3.11, 1.59], [9.0, 10.33, 7.8], [7.7, 5.31, 4.99], [3.66, 7.75, 9.92], [5.57, 2.28, 10.7]]}}, "density": {"method": "The volume that VASP's r²SCAN+rVV10 gave after the learned potential's quench.", "known_error": "It was 4% from the measured density (root mean square) in 45 oxide glasses and dense films.", "g_per_cm3": 6.83}, "thermal_conductivity": {"method": "Calculated by the harmonic theory of Allen and Feldman, in r²SCAN+rVV10 without spin, by our plane-wave PAW DFT code. That relaxed the cell's atoms again at its volume, to 0.003 eV/Å, and found its force constants by perturbation theory, at 500 eV and Γ. They were interpolated to 4×4×4 wavevectors, with the long-ranged forces of the Born charges. A mode's diffusivity sums its couplings to the others by the heat flux, and we gave that sum's delta function a Gaussian's standard deviation of 0.9 meV, which is four spacings of the lower half of the modes. The modes have Bose–Einstein statistics, and the structure is frozen at every temperature. Anharmonicity, the long free paths of sound waves, any electrons' heat and a film's interfaces are left out.", "known_error": "It usually reads low, and it failed its check on films. For about 55 bulk oxide glasses at room temperature, it gave a median 0.8 of the measured value, and 0.65 to 1.1 for eight in ten. About a quarter of those were measured as diffusivities, which we multiplied by our own heat capacities. For 19 oxide and nitride films the median was 0.8 too, but that range was 0.5 to 1.6, and it predicted the changes between one laboratory's films no better than assuming none. In–Zn and In–Ga–Zn oxides read 0.45 to 0.75, and no oxide of Hf or Zr could be checked. Other temperatures are nearly unchecked, and the cold values can be much lower still, as Si₃N₄'s was at 100 K.", "at_300_k_w_per_m_k": 0.719, "along_x_y_and_z_at_300_k_w_per_m_k": [0.712, 0.739, 0.706], "by_temperature_w_per_m_k": {"100 K": 0.406, "150 K": 0.53, "200 K": 0.617, "250 K": 0.677, "300 K": 0.719, "400 K": 0.769, "500 K": 0.797, "600 K": 0.813}}, "dielectric_response": {"method": "Perturbation theory in r²SCAN+rVV10 by our DFT code, on a shifted 2×2×2 mesh, with the ions' part from the harmonic modes at Γ. One soft mode can dominate that part in a cell.", "known_error": "These weren't themselves checked against measurements. In 356 oxide cells both constants were a median 2% above those of a method in VASP, whose static constant erred by about 25% against measured oxides. That one was 1.6 to 1.8 times too high for five of nine films with much La or Zr, and only 0.4 to 0.6 of the four highest measured constants, those of Nb₂O₅, SrTa₂O₆, LaLuO₃ and a bismuth borate.", "electronic_dielectric_constant": 5.24, "static_dielectric_constant": 23.1, "mean_born_charges_e": {"Hf": 4.07, "La": 4.05, "N": -3.15, "O": -2.62, "Y": 3.71}}, "notes_on_the_results": {"remarks": ["2 of the 6 melts showed Bragg peaks at first, and ended amorphous only when cooled again, faster."]}, "run_times": ["r²SCAN+rVV10 relaxation, perturbation theory with a field and Allen–Feldman sums in our DFT code (102 atoms): 942 s on 16 vCPUs (AMD EPYC)."]}